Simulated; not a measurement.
{"formula": "Hf2N2Se", "space_group": "P6_3/mmc", "property": "electronic permittivity and Born charges", "method": {"name": "HSE06 perturbation theory, with the ions held, on the structure from r²SCAN", "program": "our DFT code", "known_error": "In our tests of HSE06 on 19 crystals without moments, the electronic permittivity was typically 2% from the measured one, and at worst 35% too low."}, "notes": ["The indices and the reflectance, at normal incidence, hold well below the gap and above the vibrations, and the polarisability is by Clausius and Mossotti's relation. A single permittivity is a mean over directions, and the single index and the reflectance follow from the mean electronic permittivity. The principal indices are listed lowest first, and the birefringence is their spread.", "Tensors have x along a and y in the plane of a and b, and a Born tensor is that of the atom at its site's listed position, with a row for each direction of the field.", "The structure's stability wasn't tested in HSE06.", "The values leave out spin–orbit coupling."], "caution": "Some of these results are doubtful; see the notes after them.", "structure": {"cell": {"a": 3.616, "c": 13.185}, "sites": [["Hf", "4f", "1/3", "2/3", 0.0981], ["N", "4f", "1/3", "2/3", 0.5659], ["Se", "2b", 0, 0, 0.25]], "relaxed_in": "r²SCAN", "starting_structure": "a calculated one from the Open Quantum Materials Database"}, "values": {"electronic_permittivity": 8.07, "refractive_index": 2.84, "principal_refractive_indices": [2.803, 2.803, 2.912], "birefringence": 0.109, "reflectance_below_the_gap": 0.23, "electronic_polarisability_Å3_per_formula_unit": 12.5, "electronic_permittivity_tensor": [[7.86, 0, 0], [0, 7.86, 0], [0, 0, 8.48]], "born_charges_e": [{"site": "Hf", "mean": 4.96, "tensor": [[4.78, 0, 0], [0, 4.78, 0], [0, 0, 5.32]]}, {"site": "N", "mean": -3.77, "tensor": [[-3.8, 0, 0], [0, -3.8, 0], [0, 0, -3.71]]}, {"site": "Se", "mean": -2.38, "tensor": [[-1.96, 0, 0], [0, -1.96, 0], [0, 0, -3.22]]}]}, "ground_state": {"method": "r²SCAN", "program": "our DFT code", "energy_above_hull_meV_per_atom": 0, "magnetic_order": "none"}, "notes_on_the_results": {"notes": ["Where the gap without exact exchange is narrow or closed, as it is here, HSE06's electronic permittivity can be far off.", "The remaining notes are on the crystal's structure and ground state.", "An estimate puts this formula's other structure higher. It rests on a stored DFT result in VASP's r²SCAN+rVV10, shifted by a fit to the scale of our DFT code's r²SCAN. Only the shift depends on a structure that a learned potential relaxed.", "At its size, the gap in r²SCAN is typically 20 to 40% too narrow, by our tests, and can be under half the real one."]}, "run_times": {"this_property": ["Our DFT code, HSE06 single point (10 atoms, 50 k-points): 14 s on 16 vCPUs (AMD EPYC).", "Our DFT code, HSE06 DFPT permittivity and Born charges with their ground state (10 atoms, 50 k-points, further k-points of its own for the field's response): 81 s on 16 vCPUs (AMD EPYC).", "Together these used 25 vCPU-minutes."]}}